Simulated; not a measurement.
{"formula": "SrAu2", "space_group": "I4_1/amd", "property": "orbital make-up of the electronic states", "method": {"name": "r²SCAN, with Löwdin's projections of the states", "program": "our DFT code", "known_error": "In our tests on 61 crystals, our DFT code and VASP agreed within 0.05 eV on a centre and 1 point on a share nine times in ten, but another choice of orbitals often changes a share by 10 to 60% of itself, and typically moves a centre by 0.1 eV, or by 0.3 for an early metal's d and 0.7 for a metal's p."}, "notes": ["Our DFT code projects the states on free atoms' orbitals, made orthogonal by Löwdin's method, and our own script averages over energy, so counts and shares are approximate.", "A shell's centre is the mean energy of the middle 80% of its filled states, over all its element's atoms, and its marks are the means around their 10% and 90% points. Its count includes its share of the bonds, so a formally empty shell has one too.", "Energies are from the Fermi level, and states are counted down to −12 eV. A shell may have gaps between its marks, so its centre is a mean and needn't be a level. Weight in a distant band can pull a mark far out, and the centre too.", "Densities of states are of both spins, and are converged to about 5%, except beside narrow peaks and in dips. Those at the Fermi level are averaged over about 0.1 eV, so beside a steep edge they take in its tail.", "The empty d shell of Sr is projected on for the shares, and not for the counts.", "The d shell of Sr is wide enough to take in part of the neighbours' states, so its weight at the Fermi level can be too high.", "These states are calculated without spin–orbit coupling, which would split Au 5d."], "caution": "Some of these results are doubtful; see the notes after them.", "structure": {"origin_choice": 2, "cell": {"a": 4.257, "c": 17.49}, "sites": [["Sr", "4a", 0, 0.75, 0.125], ["Au", "8e", 0, 0.25, 0.2977]], "relaxed_in": "r²SCAN", "starting_structure": "a calculated one from the Alexandria database"}, "values": {"filled_shells": {"Au 5d": {"electrons_per_atom": 9.8, "centre_eV": -4.49, "lower_mark_eV": -5.9, "upper_mark_eV": -3.0}}, "states_at_the_fermi_level_per_eV_per_atom": 0.34, "mean_states_per_eV_per_atom_in_ranges_from_the_fermi_level": {"−1.5 to 0 eV": 0.27, "−0.3 to 0 eV": 0.27, "0 to 0.3 eV": 0.37, "0 to 1.5 eV": 0.48}, "shares_at_the_fermi_level_percent": {"Sr 4d": 38, "Au 5d": 12, "the rest": 51}, "states_at_the_fermi_level_per_eV_per_atom_of_its_element": {"Sr 4d": 0.38, "Au 5d": 0.058}}, "ground_state": {"method": "r²SCAN", "program": "our DFT code", "energy_above_hull_meV_per_atom": 32, "magnetic_order": "none"}, "notes_on_the_results": {"notes": ["Within 1.5 eV of the Fermi level the density of states, per eV and atom and averaged over about 0.1 eV, is highest (0.61) at +1.15 eV. Within 1.5 eV of the Fermi level it is lowest (0.18) at −0.60 eV.", "The rest of the states lies in shells that aren't named, such as most elements' outer s, or in no orbital, as between the atoms. At the Fermi level it is so large that the named shells are a poor description. Most metals' empty p shells aren't projected on, so their neighbours' counts and shares take in part of that weight.", "The remaining notes are on the crystal's structure and ground state.", "The crystal lies 32 meV per atom above another structure of this formula, a measured one (COD 1510467) in space group Imma."]}, "run_times": {"this_property": ["Our DFT code, r²SCAN single point with density of states, 2 runs (6 atoms, 9×9×9 k-mesh, 16×16×16 k-mesh for the density of states): 17 to 33 s each on 16 vCPUs.", "Of these, the runs added for the analysis of the shells (methods run: r²SCAN) used 4.5 vCPU-minutes.", "Of these, the runs added for the analysis of the Fermi level (methods run: r²SCAN) used 8.8 vCPU-minutes.", "A calculation may also rest on runs that weren't added for it."]}}